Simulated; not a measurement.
{"series": "Clean interfaces of amorphous ZrO₂, by the electrode", "what_changes": "the electrode", "about": "These values are gathered from the members' own records, and the series may have further members that aren't given here. A pair of members is compared in the methods that have both. The methods disagree on it if two put it in opposite orders, each by more than any stated margin, and it's otherwise too close to tell if one is within that margin. Signs are counted likewise. A percentage is null where the mean size is within the margin. Agreement between methods doesn't show that they're right.", "quantities": [{"quantity": "the barrier for electrons, in eV", "methods_and_checks": ["Plane-wave PAW DFT, with waves that fade out about a cutoff of 510 eV and end at 561, a shifted 2×2×1 k-mesh and 0.2 eV of Gaussian smearing, extrapolated to none. The meta-GGA r²SCAN relaxed all the atoms. The screened hybrid HSE06, the meta-GGA LAK and the GGA PBEsol are single points on its structures. Each functional's last run had a search for lower electronic states, and a free spin unless a note says otherwise. A hybrid gives the oxide the widest gap of these, and is the least suited to the metal. The oxide's band edges are its bulk's in the same functional, lined up by the potential at its inner atoms. A glass's lie in the tails of its bands. A barrier comes from a straight line through the oxide's inner potentials, extended towards the metal, though in a glass they can bend. Against 10 measured barriers for electrons, in stacks with stoichiometric interfaces, HSE06 was 1.34 eV off on average (42% of their size), mostly too low. That failed our check, as it did no better between like cases than predicting no change. Against 8 measured barriers for electrons, in stacks with oxidised interfaces, HSE06 was 0.80 eV off on average (25% of their size), mostly too low. That failed our check, as it did no better between like cases than predicting no change. A defect's shift of the barrier had the measured sign in 9 of 9 cases in HSE06, as a median over sites, though 7 of those medians were under 0.1 eV. No formation energy or size of a shift was checked."], "members": [{"member": "Pt(111), interface 1", "note": "With a free spin HSE06 makes a false magnet of this electrode (0.48 μB on its average atom), so its values here have no spin. With a free spin LAK makes a false magnet of this electrode (0.45 μB on its average atom), so its values here have no spin. In r²SCAN this glass's bands lie about 0.5 eV higher in its middle than near its faces, which a charged defect feels, and which the given edges average out.", "HSE06": 2.93, "LAK": 2.4, "r²SCAN": 2.41, "PBEsol": 2.12}, {"member": "Pt(111), interface 2", "note": "With a free spin HSE06 makes a false magnet of this electrode (0.48 μB on its average atom), so its values here have no spin. With a free spin LAK makes a false magnet of this electrode (0.45 μB on its average atom), so its values here have no spin. In r²SCAN this glass's bands lie about 0.5 eV higher in its middle than near its faces, which a charged defect feels, and which the given edges average out.", "HSE06": 3.15, "LAK": 2.59, "r²SCAN": 2.6, "PBEsol": 2.27}, {"member": "TiN(001) with 5.2 more O per nm², interface 1", "HSE06": 2.13, "LAK": 1.77, "r²SCAN": 1.78, "PBEsol": 1.55}, {"member": "TiN(001) with 5.2 more O per nm², interface 2", "HSE06": 1.95, "LAK": 1.61, "r²SCAN": 1.62, "PBEsol": 1.4}, {"member": "TiN(001), interface 1", "note": "In HSE06, LAK, r²SCAN and PBEsol the oxide's inner atoms hold a little charge at the Fermi level, in the tails of the electrode's states or in states of their own. "}, {"member": "TiN(001), interface 2", "note": "In HSE06, LAK, r²SCAN and PBEsol the oxide's inner atoms hold a little charge at the Fermi level, in the tails of the electrode's states or in states of their own. ", "HSE06": 1.02, "LAK": 0.59, "r²SCAN": 0.61, "PBEsol": 0.54}]}, {"quantity": "the barrier for holes, in eV", "methods_and_checks": ["Plane-wave PAW DFT, with waves that fade out about a cutoff of 510 eV and end at 561, a shifted 2×2×1 k-mesh and 0.2 eV of Gaussian smearing, extrapolated to none. The meta-GGA r²SCAN relaxed all the atoms. The screened hybrid HSE06, the meta-GGA LAK and the GGA PBEsol are single points on its structures. Each functional's last run had a search for lower electronic states, and a free spin unless a note says otherwise. A hybrid gives the oxide the widest gap of these, and is the least suited to the metal. The oxide's band edges are its bulk's in the same functional, lined up by the potential at its inner atoms. A glass's lie in the tails of its bands. A barrier comes from a straight line through the oxide's inner potentials, extended towards the metal, though in a glass they can bend. Against 10 measured barriers for electrons, in stacks with stoichiometric interfaces, HSE06 was 1.34 eV off on average (42% of their size), mostly too low. That failed our check, as it did no better between like cases than predicting no change. Against 8 measured barriers for electrons, in stacks with oxidised interfaces, HSE06 was 0.80 eV off on average (25% of their size), mostly too low. That failed our check, as it did no better between like cases than predicting no change. A defect's shift of the barrier had the measured sign in 9 of 9 cases in HSE06, as a median over sites, though 7 of those medians were under 0.1 eV. No formation energy or size of a shift was checked."], "members": [{"member": "Pt(111), interface 1", "note": "With a free spin HSE06 makes a false magnet of this electrode (0.48 μB on its average atom), so its values here have no spin. With a free spin LAK makes a false magnet of this electrode (0.45 μB on its average atom), so its values here have no spin. In r²SCAN this glass's bands lie about 0.5 eV higher in its middle than near its faces, which a charged defect feels, and which the given edges average out.", "HSE06": 2.14, "LAK": 1.7, "r²SCAN": 1.58, "PBEsol": 1.37}, {"member": "Pt(111), interface 2", "note": "With a free spin HSE06 makes a false magnet of this electrode (0.48 μB on its average atom), so its values here have no spin. With a free spin LAK makes a false magnet of this electrode (0.45 μB on its average atom), so its values here have no spin. In r²SCAN this glass's bands lie about 0.5 eV higher in its middle than near its faces, which a charged defect feels, and which the given edges average out.", "HSE06": 1.92, "LAK": 1.5, "r²SCAN": 1.4, "PBEsol": 1.21}, {"member": "TiN(001) with 5.2 more O per nm², interface 1", "HSE06": 2.93, "LAK": 2.32, "r²SCAN": 2.21, "PBEsol": 1.93}, {"member": "TiN(001) with 5.2 more O per nm², interface 2", "HSE06": 3.11, "LAK": 2.48, "r²SCAN": 2.38, "PBEsol": 2.09}, {"member": "TiN(001), interface 1", "note": "In HSE06, LAK, r²SCAN and PBEsol the oxide's inner atoms hold a little charge at the Fermi level, in the tails of the electrode's states or in states of their own. ", "HSE06": 4.07, "LAK": 3.36, "r²SCAN": 3.25, "PBEsol": 2.83}, {"member": "TiN(001), interface 2", "note": "In HSE06, LAK, r²SCAN and PBEsol the oxide's inner atoms hold a little charge at the Fermi level, in the tails of the electrode's states or in states of their own. ", "HSE06": 4.05, "LAK": 3.51, "r²SCAN": 3.39, "PBEsol": 2.94}], "agreement": {"margin": 0.05, "all methods": {"on_each_member's_sign": {"agree": 6, "disagree": 0}, "on_each_pair's_order": {"agree": 14, "disagree": 0, "too_close_to_tell": 1}}, "LAK against HSE06": {"on_each_member's_sign": {"agree": 6, "disagree": 0}, "on_each_pair's_order": {"agree": 14, "disagree": 0, "too_close_to_tell": 1}, "mean_difference": -0.558, "mean_absolute_difference_as_percent_of_the_mean_size": 18.4, "mean_absolute_difference_in_changes_between_members_as_percent_of_their_mean_size": 12.5}, "r²SCAN against HSE06": {"on_each_member's_sign": {"agree": 6, "disagree": 0}, "on_each_pair's_order": {"agree": 14, "disagree": 0, "too_close_to_tell": 1}, "mean_difference": -0.668, "mean_absolute_difference_as_percent_of_the_mean_size": 22.0, "mean_absolute_difference_in_changes_between_members_as_percent_of_their_mean_size": 12.4}, "PBEsol against HSE06": {"on_each_member's_sign": {"agree": 6, "disagree": 0}, "on_each_pair's_order": {"agree": 14, "disagree": 0, "too_close_to_tell": 1}, "mean_difference": -0.975, "mean_absolute_difference_as_percent_of_the_mean_size": 32.1, "mean_absolute_difference_in_changes_between_members_as_percent_of_their_mean_size": 22.1}}}]}